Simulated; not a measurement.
{"film": "amorphous In–Ga oxide (In:Ga = 2:1)", "defect": "one added H", "method": "Plane-wave PAW DFT in VASP 6.6.1, with the potentials In_d, Ga_d_GW, Zn, O and H, at 450 eV, in a periodic amorphous cell of about 72 metal atoms, made self-consistent at the one k-point (¼, ¼, ¼). Each run begins with a rough one in PBEsol, which in a charged cell gives a BRMIX warning, as it starts from neutral atoms. Every run is a single point at a structure that r²SCAN relaxed in our DFT code, in a cell that a learned potential had quenched. A defect's structure is a minimum from a search about one site. It needn't be the lowest there, nor its charge the stable one. The cell has one defect for about 100 O, and a uniform background cancels any charge. Its O are matched to the perfect film's by the least movement, which also names any vacant site, and a distance from the defect is from the nearest of that site and its H. r²SCAN and LAK are meta-GGAs, and HSE06 is a screened hybrid. A shift is a core electron's binding energy, as XPS sees it, less its element's mean in the perfect cell. An initial-state shift has no hole, and is that of the depth of r²SCAN's 1s level, for the metals too. A shift with the hole comes from the cost in total energy of taking an electron from one atom's O 1s, In 3d, Ga 2p or Zn 2p shell and out of the cell, while the valence electrons relax, without spin, and the atoms and the other core electrons are held. That cost less the 1s level's depth is set against its mean over eight O, or two atoms of that metal, drawn at random from the perfect cell, and the difference is added to the initial-state shift. A defect's cell is aligned with the perfect one on the levels of the half of the atoms that lie furthest from the defect. The atoms described are any hydroxyl's O, the nearest metal to any H on metal and, where electrons are trapped, the nearby metal or pair of metals whose spheres gain most s electrons in r²SCAN. Beside an H, those must also match the metals that hold the electrons in our DFT code. If that leaves no O or no metal, the most changed one is added, which is that within 4 Å whose 1s level the defect moves most, up or down. In, Ga and Zn count as bonded to O within 2.65, 2.35 and 2.5 Å, and to H within 2.45, 2.2 and 2.25, and H to O within 1.3.", "film's_making": "The film is modelled by 8 cubic, periodic and stoichiometric cells of 180 atoms, with no surface and no hydrogen of their own. A learned potential cooled each from a melt, at 10 K/ps from 1,900 to 700 K, at no pressure. r²SCAN relaxed the cells to zero pressure, though a cube keeps a shear stress of about 1 GPa, and aged them: it put a vacancy (neutral, and +2) or a proton at each O, or a hydride beside each metal atom, relaxed, undid that and relaxed again, and kept any form that was over 0.04 eV lower with no O–O or metal–metal bond. A wider search can still find lower ones. A sputtered or ALD film isn't made so, and its structure may differ.", "known_errors": "An initial-state shift can have the wrong sign beside a defect: in our first 450 or so defects, r²SCAN's hole added 0.4 to 1.0 eV at a hydroxyl, and took 0.3 to 1.0 eV from a metal with trapped electrons, 0.2 ± 0.1 from a hydride's metal and 0.1 ± 0.2 from an O beside a vacancy. Beside a charged defect that was alone, with no free carriers, the shifts would be roughly 0.2 eV higher for each positive charge and lower for each negative one, which can be 100% of them, and that isn't added. The few drawn atoms leave the zero of the shifts with a hole unsure by about 0.04 eV, or 8% of a shift of 0.5 eV. In five defects' cells, a cutoff of 600 eV or four k-points moved r²SCAN's shifts by at most 0.01 eV, or 2% of their mean size. Between gases, such shifts were within about 5% of those of PySCF with all electrons, though each metal had only two or three gases. No larger cell was tried, and no second code has repeated a film.", "lab_check": "Against hydroxyls' measured O 1s shifts in eight crystalline hydroxides and oxyhydroxides, r²SCAN's were 14% (0.16 eV) off on average, mostly too small, which passes our bar of 25%. LAK's and HSE06's were 12% off. In amorphous InGaZnO₄, ZnGa₂O₄ and ZnAl₂O₄, seven separations of O 1s from a metal's line, less the same in that metal's own oxide, were 92% (0.23 eV) off in r²SCAN, which misses that bar, though the sources themselves scatter by 0.1 to 0.3 eV. The shifts of metal–metal bonds in GaSe and InSe had the right sign and were 33% too small, but are too few for a test. No shift at a vacancy or a hydride was checked.", "series": "XPS shifts: added H atoms in amorphous In–Ga oxide (In:Ga = 2:1)", "cell": {"name": "cell 2, site 149", "atoms_with_no_defect": "In48 Ga24 O108", "side_Å": 13.15, "film's_density_g/cm³": 6.44}, "charge": "−1", "hydrogen_is": "H on metal", "atoms_within_4_Å_of_the_defect_or_described_below,_by_their_numbers_in_this_cell,_xyz_in_Å": "H 180: 0.00 0.00 0.00; In 32: 1.79 0.27 0.12; In 19: 0.04 0.26 -2.18; In 42: -2.41 0.56 0.04; O 142: -1.74 -0.80 -1.68; O 162: -1.51 0.96 1.82; O 80: -1.35 1.87 -1.38; O 165: 1.46 1.77 -1.50; O 95: 1.79 -0.97 -1.86; O 149: 1.25 2.31 1.16; O 84: 1.71 -2.26 0.58; O 107: 1.95 -0.21 2.27; In 34: 0.32 1.19 2.76; O 144: -1.37 -2.41 1.24; In 20: 0.09 3.21 -0.43; In 7: 0.48 -2.62 2.22; In 39: -2.21 -2.64 -0.92; In 10: 1.62 -3.04 -1.41; O 73: 3.83 -0.40 0.17; O 75: -0.40 -3.55 -1.59; O 139: -3.68 -1.15 0.65", "about_this_form": ["This form came from a search for H on metal, which usually isn't the lowest at this charge: in r²SCAN a hydroxyl beside a metal–metal bond is often lower.", "The film doesn't go back once this defect is undone, so its changes include a lasting rearrangement."], "atoms": [{"line": "O 1s of atom 149", "is": "the most changed O within 4 Å", "neighbours_(and_how_many_O_each_metal_has)": "In at 2.13 Å (6 O), In at 2.16 Å (6 O), In at 2.17 Å (6 O), In at 2.35 Å (6 O)", "from_the_defect_Å": 2.87, "in_the_perfect_film": "In at 2.08 Å (6 O), In at 2.14 Å (6 O), In at 2.15 Å (6 O), In at 2.40 Å (7 O)", "moved_from_there_Å": 0.11, "initial-state_shift_in_r²SCAN_eV": 0.15, "of_which_the_change_from_the_perfect_film_eV": 0.44, "shift_with_the_hole_eV": {"r²SCAN": -0.03, "LAK": -0.02, "HSE06": -0.03}}, {"line": "In 3d of atom 32", "is": "the nearest metal to an H on metal", "neighbours": "O at 2.15, 2.21, 2.24, 2.34, 2.35 and 2.57 Å; H at 1.81 Å; nearest metal In at 2.89 Å", "from_the_defect_Å": 1.81, "in_the_perfect_film": "O at 2.17, 2.18, 2.24, 2.26, 2.26, 2.40 and 2.42 Å; nearest metal Ga at 2.94 Å", "moved_from_there_Å": 0.21, "initial-state_shift_in_r²SCAN_eV": 0.37, "of_which_the_change_from_the_perfect_film_eV": 0.16, "shift_with_the_hole_eV": {"r²SCAN": 0.16, "LAK": 0.2, "HSE06": 0.13}}], "other_atoms_within_4_Å": {"columns": "the atom (and its neighbours), its distance from the defect in Å, its initial-state shift in r²SCAN, and the change in that from the perfect film, in eV", "rows": ["In 19 (5 O and 1 H, was 5 O) 2.20 0.02 0.17", "In 42 (6 O) 2.48 0.08 -0.05", "O 142 (In3Ga) 2.55 0.09 0.03", "O 162 (In3) 2.55 -0.64 -0.39", "O 80 (In3Ga) 2.69 0.07 -0.01", "O 165 (In3Ga) 2.74 -0.04 -0.02", "O 95 (In4, was In3) 2.76 -0.43 0.14", "O 84 (In3Ga) 2.89 -0.11 0.02", "O 107 (In3Ga) 3.00 0.25 0.44", "In 34 (6 O) 3.02 -0.11 0.10", "O 144 (In3Ga) 3.04 0.21 0.12", "In 20 (6 O) 3.24 -0.07 0.16", "In 7 (5 O) 3.47 0.04 0.11", "In 39 (6 O) 3.56 0.35 -0.03", "In 10 (5 O) 3.72 0.35 0.09", "O 73 (In3Ga) 3.85 0.79 0.22", "O 75 (In3) 3.91 0.10 -0.20", "O 139 (In3Ga) 3.91 0.22 -0.12"]}, "initial-state_shifts_in_r²SCAN_of_the_cell's_108_O": {"mean_change_from_the_perfect_film_of_the_12_within_4_Å_eV": 0.06, "greatest_eV": {"here": 0.79, "at_the_same_sites_in_the_perfect_film": 0.73}, "number_over_+0.8_eV": {"here": 0, "at_the_same_sites_in_the_perfect_film": 0}}, "rough_addition_to_the_shifts_beside_the_defect_if_it_were_alone,_with_no_background_or_free_carriers,_as_a_point_charge_in_the_film's_calculated_static_permittivity_eV": -0.17, "mean_seconds_for_one_hole_on_16_vCPUs,_with_the_last_two_starting_from_r²SCAN's_orbitals": {"the start in PBEsol": 216, "r²SCAN": 328, "LAK": 394, "HSE06": 1993}, "run_times": ["r²SCAN ground state, with core levels and field gradients, in VASP, 2 runs (180 to 181 atoms): 695 to 943 s each on 16 vCPUs (AMD EPYC, Intel Xeon).", "single points with a core hole in r²SCAN, then LAK, then HSE06, in VASP, 2 runs (181 atoms): 2,533 to 3,333 s each on 16 vCPUs (Intel Xeon).", "LAK ground state, with core levels and field gradients, in VASP (181 atoms): 758 s on 16 vCPUs (Intel Xeon).", "HSE06 ground state, with core levels and field gradients, in VASP (181 atoms): 3,511 s on 16 vCPUs (AMD EPYC)."]}